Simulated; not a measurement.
{"material": "amorphous SiO₂", "defect": "Ag in place of Si", "method": "These results are calculated by density functional theory, in the hybrid HSE06 unless a key names another functional. The film is modelled by 6 periodic cells, with no surface, which were chosen from 12 for a low energy, a wide gap and few dangling bonds. First the learned potential PET-MAD-S 1.6 quenched them from the melt at about 80 K/ps, with springs to keep hot anions from pairing. r²SCAN then aged each by keeping whichever of over 100 local disturbances lowered it, and r²SCAN+rVV10 relaxed it to zero stress. Plain r²SCAN then relaxed its atoms once more. Each site is a random Si atom of a cell. The film only relaxes about the defect, and isn't melted or annealed with it, so an impurity that was there during growth may be bonded otherwise. Our plane-wave PAW DFT code relaxed each charge at fixed volume and spin, first in r²SCAN (500 eV) from distorted starts and from the neighbouring charges' structures, and then in HSE06 (450 eV) from the best of those, at the k-point (¼, ¼, ¼), with Γ too for the band edges. Spin–orbit coupling and zero-point motion are left out. Charged cells have Kumagai and Oba's correction, and vertical levels that of Gake et al., both in our own code, with the film's dielectric constants from perturbation theory in r²SCAN, at Γ in one to three of its cells.", "known_error": "In our tests, mostly on vacancies, H and main-group guests in oxides and nitrides, a site's thermodynamic level in HSE06 moved by 0.05 eV in VASP at the same structures (root mean square), by 0.2 in a cell four times as large, and by 0.2 with 60% more starts, which moved a mean of six sites by 0.1. Most hardly moved, and a few by 1 eV or more. Those starts moved HSE06's vertical levels by 0.4 eV, and formation energies in both HSE06 and r²SCAN by 0.2, apart from two sites in Si₃N₄. Where we compared them, HSE06's gaps of such cells lay from about 1.5 eV under measured ones (SiO₂ and AlN) to about 1 over (Nb₂O₅), so whether a level near an edge is in a real film's gap isn't settled.", "check_against_measurements": "In HSE06, eleven vertical levels in amorphous oxides were 0.9 eV from measured absorption, photoemission and detrapping energies (root mean square), which misses our bar of 0.6, though an absorption also has the attraction that these leave out. The error in a change was 1.2 eV, against 2.1 for predicting none. HSE06's thermodynamic levels in two silicate glasses failed against redox potentials in melts: under 80% of pairs were in order, and changes were worse than predicting none. A melt compensates each charge and these cells don't, and the errors follow the defect's charge, by about 1 eV for each unit.", "warnings": ["Some of these results are doubtful; see the notes after them."], "definitions": "A level is the Fermi level at which two relaxed charges are equal in energy, whatever barrier lies between them. A vertical level keeps the atoms of its first charge, and has no attraction between electron and hole. Each method's edges are its own highest filled and lowest empty levels of the same cell with nothing added. They can be tail states, and they and the film's own traps can lie on the miscoordinated atoms that a fast quench leaves. U is the level at which a charge gains an electron less that at which it loses one. It is given only at sites where every carrier is on or beside the defect, and the spin on the Ag changes in both steps with no bond between anions made or broken, so its mean needn't be the difference of the mean levels. A carrier counts as spread if under about half of it lies in a sphere of 15 atoms' volume. So small a cell can't hold a shallow, hydrogen-like state. A state with no unpaired electron is spin-restricted. Each method has its own state of each charge, which is the lowest that it found, except that one with a spread carrier has to be 0.7 eV lower to count, and one with a carrier trapped elsewhere 0.5 eV. Charges that weren't tried can be lower, as the film itself can trap further carriers. A bond is any contact within 0.45 Å of the covalent radii's sum that no third atom bridges at over 80°. Formation energies have the Fermi level at the method's own valence edge, and exchange atoms with fcc Ag and Si. They leave out what the glass itself gained, where undoing the defect shows a gain. If the Ag held all the change, its formal valence would be the charge plus 4. An atom's spin or share is that in its Voronoi cell.", "charges_tried": ["0", "−1", "−2"], "charges_left_out_as_too_large_for_the_cell": ["−3"], "site": "6 of 6", "place_angstrom": [9.61, 0.86, 0.18], "bonds_of_the_Si_that_was_there_in_r2scan": "O at 1.61, O at 1.61, O at 1.64, O at 1.64 Å", "the_host_cells_atoms_by_number_of_bonds_in_r2scan": {"O": {"2": 72}, "Si": {"4": 36}}, "structure_before_relaxing_made_from_the_r2scan_host": {"lattice_angstrom": [[11.895, -0.315, -0.535], [-0.315, 11.763, -0.245], [-0.535, -0.245, 11.568]], "positions_angstrom": {"O1": [7.01, 2.31, 7.44], "O2": [3.79, 7.68, 5.48], "O3": [6.27, 6.72, 5.61], "O4": [5.13, 6.77, 0.76], "O5": [3.93, 9.84, 2.13], "O6": [6.2, 2.15, 0.77], "O7": [4.77, 0.91, 2.58], "O8": [8.99, 0.63, 6.83], "O9": [10.83, 5.07, 5.82], "O10": [11.4, 1.51, 8.77], "O11": [4.18, 3.23, 3.4], "O12": [0.66, 2.2, 5.0], "O13": [10.05, 10.08, 6.47], "O14": [0.04, 6.63, 8.41], "O15": [2.13, 10.5, 0.28], "O16": [8.41, 5.44, 6.81], "O17": [2.08, 1.24, 6.97], "O18": [3.14, 10.77, 6.29], "O19": [2.69, 3.73, 0.5], "O20": [10.22, 3.77, 8.01], "O21": [8.09, 3.7, -0.16], "O22": [11.34, 9.87, 0.41], "O23": [8.19, 1.07, -0.55], "O24": [7.39, 6.51, 1.95], "O25": [7.14, 1.1, 5.07], "O26": [2.71, 5.65, 10.67], "O27": [1.07, 5.8, 0.58], "O28": [11.13, 7.71, 5.82], "O29": [10.66, 0.18, 4.89], "O30": [2.34, 1.82, 2.39], "O31": [4.39, 5.68, 4.0], "O32": [10.57, 6.44, 10.13], "O33": [2.72, 7.92, 7.86], "O34": [10.15, 0.17, 10.63], "O35": [3.76, 1.35, 0.21], "O36": [8.92, 3.07, 5.81], "O37": [5.31, 3.92, 5.64], "O38": [3.78, 5.61, 7.1], "O39": [8.96, 4.37, 2.26], "O40": [5.44, 11.28, 0.52], "O41": [9.53, -0.34, 1.28], "O42": [0.64, 4.11, 9.96], "O43": [2.88, 8.02, 0.55], "O44": [6.59, 4.36, 3.34], "O45": [10.07, 8.13, 8.19], "O46": [5.7, 10.63, 5.77], "O47": [10.46, 4.79, 0.2], "O48": [4.04, 7.93, 10.1], "O49": [5.84, 2.22, 9.77], "O50": [2.49, 10.02, 9.41], "O51": [0.55, 3.34, 7.46], "O52": [8.44, 6.0, 4.28], "O53": [2.68, 3.6, 5.96], "O54": [6.37, 9.0, 1.28], "O55": [4.45, 3.1, 7.88], "O56": [3.46, 1.0, 4.77], "O57": [0.42, 8.62, 10.13], "O58": [10.0, 2.28, 0.91], "O59": [5.52, 7.82, 3.32], "O60": [1.1, 1.72, 0.12], "O61": [11.25, 7.17, 1.14], "O62": [8.12, 10.59, 4.76], "O63": [6.15, 10.86, 3.13], "O64": [8.51, 7.96, 6.07], "O65": [1.36, 9.08, 2.39], "O66": [5.13, 0.51, 7.88], "O67": [4.7, 9.65, 8.07], "O68": [0.16, 11.23, 9.79], "O69": [-0.16, 0.5, 3.05], "O70": [0.94, 11.39, 4.85], "O71": [10.65, 9.41, 2.6], "O72": [1.41, 6.48, 6.14], "Si73": [6.69, 2.12, 11.11], "Si74": [2.58, 0.16, 5.86], "Si75": [11.22, 7.31, 8.96], "Si76": [-0.22, 8.99, 2.05], "Si77": [2.59, 9.38, 1.37], "Si78": [11.45, 6.03, 0.0], "Si79": [4.05, 4.07, 6.67], "Si80": [5.48, 10.26, 1.8], "Si81": [9.93, 8.48, 6.62], "Si82": [5.12, 0.99, 1.01], "Si83": [1.14, 10.05, 10.3], "Si84": [6.65, 11.24, 4.6], "Si85": [9.39, 3.79, 0.82], "Si86": [8.01, 1.81, 6.27], "Si87": [10.57, 10.74, 1.59], "Si88": [7.88, 6.53, 5.71], "Si89": [4.62, 10.83, 6.95], "Si90": [1.51, 4.69, 11.2], "Si91": [9.32, 11.23, 5.64], "Si92": [5.01, 7.03, 4.63], "Si93": [6.11, 7.49, 1.82], "Si94": [2.91, 6.91, 6.63], "Si95": [7.85, 5.31, 2.94], "Si96": [2.47, 2.16, 0.8], "Si97": [-0.25, 3.35, 8.85], "Si98": [0.13, 0.71, 4.62], "Si99": [1.46, 2.62, 6.36], "Si100": [9.59, 4.33, 6.61], "Si101": [5.17, 4.27, 4.07], "Si102": [5.61, 2.02, 8.21], "Si103": [-0.3, 0.79, 10.53], "Si104": [3.52, 8.88, 8.88], "Si105": [3.64, 1.73, 3.36], "Si106": [3.45, 6.96, 11.27], "Si107": [-0.07, 6.61, 6.78], "Ag108": [9.61, 0.86, 0.18]}}, "gap_in_hse06_ev": 7.48, "gap_in_r2scan_ev": 6.37, "levels": [{"charges": "0/−1", "above_valence_edge_in_hse06_ev": 2.07, "below_conduction_edge_in_hse06_ev": 5.41, "above_valence_edge_in_r2scan_ev": 1.47, "notes_on_hse06": ["Here the spin changes on the atoms beside the Ag, and hardly on the Ag itself."]}, {"charges": "−1/−2", "above_valence_edge_in_hse06_ev": 4.85, "below_conduction_edge_in_hse06_ev": 2.63, "above_valence_edge_in_r2scan_ev": 4.22}], "vertical_levels": [{"from_charge": "0", "to_charge": "−1", "above_valence_edge_in_hse06_ev": 3.12, "below_conduction_edge_in_hse06_ev": 4.36}, {"from_charge": "−1", "to_charge": "0", "above_valence_edge_in_hse06_ev": 1.11, "below_conduction_edge_in_hse06_ev": 6.38}, {"from_charge": "−1", "to_charge": "−2", "above_valence_edge_in_hse06_ev": 6.32, "below_conduction_edge_in_hse06_ev": 1.16}, {"from_charge": "−2", "to_charge": "−1", "above_valence_edge_in_hse06_ev": 3.45, "below_conduction_edge_in_hse06_ev": 4.03}], "states_in_hse06": [{"charge": "0", "unpaired_electrons": 1, "carriers": "on or beside the defect", "lowest_of_the_charges_tried_at_fermi_levels": "below 2.07 eV", "formation_energy_in_r2scan_ev": 12.09, "bonds_of_the_added_Ag": "O at 1.92, O at 1.95, O at 1.99, O at 2.04 Å", "atoms_with_most_spin": [{"atom": "O34", "spin": 0.52, "from_the_added_atom_angstrom": 2.0, "bonds": "Si at 1.65, Ag at 2.04 Å"}, {"atom": "O58", "spin": 0.34, "from_the_added_atom_angstrom": 2.0, "bonds": "Si at 1.65, Ag at 1.99 Å"}], "other_minima": [{"uncorrected_energy_over_this_in_hse06_ev": 0.39, "unpaired_electrons": 3}, {"uncorrected_energy_over_this_in_hse06_ev": 0.42, "unpaired_electrons": 1}, {"uncorrected_energy_over_this_in_hse06_ev": 0.57, "unpaired_electrons": 3}, {"uncorrected_energy_over_this_in_hse06_ev": 0.67, "unpaired_electrons": 3}], "unpaired_electrons_tried_in_either_method": [1, 3], "starts": {"HSE06": 6, "r²SCAN": 19}, "largest_force_ev_per_angstrom": 0.034, "relaxed_positions_of_atoms_that_moved_over_0.15_angstrom": {"O1": [6.94, 2.35, 7.24], "O6": [6.52, 1.92, 0.37], "O7": [5.06, 1.16, 2.43], "O13": [9.84, 10.08, 6.72], "O17": [2.17, 1.24, 6.82], "O18": [3.32, 10.87, 6.26], "O19": [2.74, 3.59, 0.33], "O21": [7.98, 4.04, 0.0], "O22": [11.3, 9.61, 0.5], "O23": [8.71, 1.83, -1.2], "O25": [7.21, 1.14, 4.93], "O27": [1.12, 5.63, 0.54], "O28": [10.97, 7.77, 5.98], "O29": [10.88, -0.08, 5.04], "O30": [2.5, 1.68, 2.26], "O32": [10.58, 6.34, 10.25], "O34": [10.22, -0.32, 10.53], "O35": [3.91, 1.3, 0.08], "O39": [9.02, 4.58, 2.4], "O41": [9.42, -0.75, 1.52], "O45": [9.95, 8.07, 8.38], "O46": [5.87, 10.77, 5.9], "O47": [10.55, 4.58, 0.3], "O49": [5.96, 2.72, 9.59], "O51": [0.43, 3.13, 7.39], "O52": [8.35, 6.12, 4.39], "O53": [2.53, 3.65, 5.89], "O55": [4.33, 3.06, 7.75], "O56": [3.65, 1.0, 4.63], "O58": [9.47, 2.29, 1.38], "O60": [1.15, 1.55, 0.08], "O61": [11.36, 6.94, 1.27], "O64": [8.34, 7.97, 6.29], "O65": [1.43, 8.93, 2.4], "O66": [5.22, 0.57, 8.08], "O68": [0.22, 11.16, 9.67], "O69": [-0.2, 0.3, 3.06], "O70": [1.16, 11.34, 4.71], "O71": [10.76, 9.18, 2.74], "O72": [1.3, 6.61, 6.18], "Si73": [6.88, 2.46, 10.86], "Si74": [2.75, 0.19, 5.73], "Si76": [-0.16, 8.78, 2.15], "Si78": [11.5, 5.86, 0.07], "Si79": [3.92, 4.09, 6.59], "Si81": [9.78, 8.48, 6.83], "Si82": [5.31, 0.98, 0.84], "Si85": [9.27, 3.88, 0.97], "Si87": [10.54, 10.47, 1.69], "Si88": [7.76, 6.55, 5.83], "Si89": [4.74, 10.92, 7.05], "Si95": [7.82, 5.42, 3.05], "Si96": [2.56, 2.02, 0.67], "Si98": [0.21, 0.55, 4.6], "Si105": [3.79, 1.76, 3.22], "Ag108": [9.34, 0.7, 0.21]}}, {"charge": "−1", "unpaired_electrons": 0, "carriers": "on or beside the defect", "lowest_of_the_charges_tried_at_fermi_levels": "above 2.07 eV and below 4.85 eV", "formation_energy_in_r2scan_ev": 13.57, "correction_included_in_hse06_ev": 0.33, "bonds_of_the_added_Ag": "O at 1.95, O at 1.97, O at 1.99, O at 2.00 Å", "other_minima": [{"uncorrected_energy_over_this_in_hse06_ev": 0.57, "unpaired_electrons": 2}], "unpaired_electrons_tried_in_either_method": [0, 2], "starts": {"HSE06": 2, "r²SCAN": 16}, "largest_force_ev_per_angstrom": 0.017, "relaxed_positions_of_atoms_that_moved_over_0.15_angstrom": {"O1": [6.97, 2.32, 7.21], "O3": [6.15, 6.73, 5.72], "O6": [6.54, 1.82, 0.2], "O7": [5.1, 1.23, 2.35], "O8": [9.08, 0.72, 6.65], "O12": [0.7, 2.05, 4.87], "O13": [9.86, 10.09, 6.65], "O17": [2.24, 1.24, 6.79], "O18": [3.38, 10.89, 6.26], "O19": [2.69, 3.56, 0.31], "O21": [7.88, 4.09, 0.1], "O22": [11.32, 9.56, 0.43], "O23": [8.88, 2.07, -1.24], "O24": [7.38, 6.64, 2.04], "O25": [7.22, 1.14, 4.9], "O27": [1.06, 5.59, 0.51], "O28": [10.97, 7.76, 5.98], "O29": [10.91, -0.12, 4.94], "O30": [2.52, 1.66, 2.22], "O32": [10.55, 6.35, 10.26], "O34": [10.17, -0.37, 10.4], "O35": [3.9, 1.29, 0.03], "O39": [9.05, 4.68, 2.43], "O41": [9.53, -0.6, 1.45], "O42": [0.7, 4.05, 9.79], "O45": [9.99, 8.11, 8.39], "O46": [5.93, 10.78, 5.93], "O47": [10.48, 4.56, 0.3], "O48": [4.15, 7.81, 10.08], "O49": [6.04, 2.79, 9.56], "O50": [2.59, 9.91, 9.53], "O51": [0.45, 3.12, 7.34], "O52": [8.34, 6.17, 4.42], "O53": [2.56, 3.64, 5.87], "O55": [4.37, 3.03, 7.74], "O56": [3.7, 0.98, 4.57], "O58": [9.28, 2.31, 1.46], "O60": [1.12, 1.49, 0.05], "O61": [11.33, 6.91, 1.27], "O63": [6.01, 10.84, 3.22], "O64": [8.34, 7.98, 6.35], "O65": [1.4, 8.9, 2.39], "O66": [5.28, 0.56, 8.13], "O68": [0.29, 11.14, 9.62], "O69": [-0.04, 0.24, 2.99], "O70": [1.22, 11.31, 4.72], "O71": [10.74, 9.21, 2.67], "O72": [1.31, 6.61, 6.21], "Si73": [6.96, 2.5, 10.84], "Si74": [2.81, 0.19, 5.7], "Si75": [11.16, 7.26, 9.09], "Si76": [-0.19, 8.76, 2.11], "Si78": [11.44, 5.82, 0.07], "Si81": [9.79, 8.5, 6.83], "Si82": [5.32, 0.98, 0.77], "Si85": [9.2, 3.86, 1.04], "Si86": [8.04, 1.86, 6.11], "Si87": [10.59, 10.5, 1.6], "Si88": [7.77, 6.56, 5.87], "Si89": [4.79, 10.92, 7.08], "Si90": [1.53, 4.57, 11.09], "Si95": [7.83, 5.48, 3.06], "Si96": [2.53, 1.98, 0.62], "Si98": [0.28, 0.5, 4.54], "Si99": [1.44, 2.54, 6.23], "Si102": [5.67, 2.14, 8.14], "Si103": [-0.34, 0.57, 10.45], "Si105": [3.83, 1.76, 3.17]}}, {"charge": "−2", "unpaired_electrons": 1, "carriers": "on or beside the defect", "lowest_of_the_charges_tried_at_fermi_levels": "above 4.85 eV", "formation_energy_in_r2scan_ev": 17.78, "correction_included_in_hse06_ev": 1.53, "bonds_of_the_added_Ag": "O at 2.04, O at 2.11, O at 2.19, O at 2.19 Å", "atoms_with_most_spin": [{"atom": "Ag108", "spin": 0.55}, {"atom": "O23", "spin": 0.16, "from_the_added_atom_angstrom": 2.0, "bonds": "Si at 1.58, Ag at 2.04 Å"}], "unpaired_electrons_tried_in_either_method": [1], "starts": {"HSE06": 1, "r²SCAN": 18}, "largest_force_ev_per_angstrom": 0.03, "relaxed_positions_of_atoms_that_moved_over_0.15_angstrom": {"O1": [6.93, 2.37, 7.29], "O6": [6.33, 2.12, 0.45], "O7": [4.97, 1.09, 2.46], "O11": [4.12, 3.31, 3.28], "O12": [0.63, 2.07, 4.9], "O13": [9.82, 10.07, 6.74], "O18": [3.31, 10.9, 6.3], "O19": [2.74, 3.57, 0.33], "O21": [8.09, 3.93, -0.08], "O22": [11.29, 9.53, 0.58], "O23": [8.33, 1.51, -1.3], "O24": [7.37, 6.64, 2.04], "O27": [1.17, 5.64, 0.54], "O28": [10.99, 7.78, 6.01], "O29": [10.89, -0.06, 5.12], "O30": [2.43, 1.71, 2.27], "O32": [10.66, 6.44, 10.33], "O34": [10.28, -0.46, 10.36], "O35": [3.83, 1.24, 0.11], "O37": [5.19, 3.95, 5.54], "O39": [9.02, 4.62, 2.32], "O41": [9.31, -0.99, 1.7], "O42": [0.73, 4.08, 9.82], "O43": [2.95, 8.08, 0.41], "O45": [9.92, 8.02, 8.39], "O46": [5.85, 10.79, 5.9], "O47": [10.58, 4.61, 0.28], "O48": [4.2, 7.79, 10.04], "O49": [5.83, 2.79, 9.64], "O50": [2.66, 9.9, 9.55], "O51": [0.43, 3.21, 7.36], "O52": [8.35, 6.07, 4.38], "O53": [2.53, 3.64, 5.84], "O55": [4.32, 3.02, 7.7], "O56": [3.59, 1.03, 4.65], "O58": [9.66, 2.26, 1.33], "O60": [1.09, 1.57, 0.06], "O61": [11.47, 6.89, 1.37], "O64": [8.35, 7.95, 6.27], "O65": [1.51, 8.93, 2.41], "O66": [5.23, 0.57, 8.11], "O68": [0.48, 11.31, 9.58], "O69": [-0.24, 0.2, 3.11], "O70": [1.14, 11.33, 4.77], "O71": [10.86, 9.11, 2.85], "O72": [1.31, 6.61, 6.22], "Si73": [6.84, 2.38, 10.86], "Si74": [2.72, 0.2, 5.76], "Si76": [-0.1, 8.75, 2.22], "Si78": [11.54, 5.86, 0.12], "Si79": [3.92, 4.05, 6.55], "Si81": [9.77, 8.47, 6.84], "Si82": [5.26, 1.03, 0.86], "Si85": [9.36, 3.75, 0.96], "Si87": [10.46, 10.37, 1.76], "Si89": [4.75, 10.94, 7.07], "Si90": [1.58, 4.57, 11.1], "Si96": [2.48, 2.0, 0.66], "Si98": [0.18, 0.52, 4.61], "Si103": [-0.33, 0.59, 10.45], "Si105": [3.73, 1.76, 3.22], "Si107": [-0.17, 6.69, 6.9], "Ag108": [9.26, 0.45, 0.17]}}], "notes_on_the_results": {"warnings": ["HSE06 often shares a hole between two O in silica, as at five of our six sites of Al there, where spin resonance finds it on one."]}}